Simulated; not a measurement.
{"formula": "Ca0.75Sr0.25MoO4", "space_group": "I4_1/a", "property": "random alloy", "of": {"alloy": "Ca1-xSrxMoO4", "x": 0.25}, "method": {"name": "r²SCAN on a special quasirandom cell of 120 atoms, at 0 K and without the entropy of mixing; the gap is HSE06's without spin–orbit coupling, self-consistent on one k-point, plus what a dense mesh adds in the end members, and with degenerate band edges averaged", "program": "The DFT code, and icet 4.0 for the arrangement", "known_error": "In our tests on 35 oxides of early transition metals to which it gave over 4 eV, HSE06's gap was always wider than the measured one, mostly an edge of absorption, by 1.0 eV on average; in 15 alloys, mostly of tetrahedral semiconductors, its bowing was 0.2 eV off on average."}, "notes": ["A point with no name holds a band edge of an end member, and in the alloy may lie on a valley's slope.", "In our tests two codes' mixing energies differed by up to 1.3 meV per atom, which here would be 0.04 eV in the interaction parameter.", "The distances are means over each shared site's 8 nearest atoms.", "The formation energy is relative to fcc Ca, fcc Sr (ferromagnetic in r²SCAN, unlike the real metal; the moments lower that metal by about 8 meV per Sr atom), bcc Mo and O₂ molecules.", "Coordinates of k are in the reciprocal axes of the conventional cell."], "values": {"band_gap_eV": 4.97, "band_gap_with_spin_orbit_eV": 4.97, "gap_type": "direct", "valence_top_at": "Γ", "conduction_bottom_at": "Γ", "gaps_to_the_conduction_edge_at_other_points_eV": {"near k = (0.35, 0.54, 0)": 5.31}, "bowing_at_this_x_eV": 0.02, "end_members_gaps_in_this_structure_eV": {"CaMoO4": 4.88, "SrMoO4": 5.25}, "mixing_energy_meV_per_atom": 4.7, "interaction_parameter_eV_per_shared_site": 0.149, "formation_energy_eV_per_atom": -2.754, "density_g_per_cm3": 4.39, "volume_Å3_per_atom": 13.37, "volume_above_vegards_law_percent": 0.1, "mean_nearest_neighbour_distances_Å": {"Ca–O": 2.47, "Sr–O": 2.55}}, "structure": {"origin_choice": 2, "cell": {"a": 5.273, "c": 11.539}, "sites": [[{"Ca": 0.75, "Sr": 0.25}, "4a", 0, 0.25, 0.125], ["Mo", "4b", 0, 0.25, 0.625], ["O", "16f", 0.1474, 0.0093, 0.7089]], "relaxed_in": "r²SCAN", "starting_structure": "one between the relaxed CaMoO4 and SrMoO4, both begun in the structure of CaMoO4, which is a measured one from the Crystallography Open Database"}, "ground_state": {"method": "r²SCAN", "program": "dft", "energy_above_hull_meV_per_atom": 5}, "notes_on_the_results": {"notes": ["The structure is the supercell's average, in CaMoO4's symmetry, and the atoms lie up to 0.12 Å from its sites. A learned potential took the relaxation's first steps, and DFT finished it."]}, "run_times": {"this_property": ["r²SCAN single point, 2 runs (12 atoms): 5 s (75 k-points, spin-polarised) and 6 s (245 k-points) on 4 vCPUs.", "r²SCAN relaxation (12 atoms, 75 k-points, 5 steps): 3 s on one H100 GPU.", "r²SCAN single point with band energies, 2 runs (12 atoms, 75 k-points): 3 s (bands at 3 k-points) and 7 s (bands at 80 k-points) on 4 vCPUs (AMD EPYC).", "The learned potential PET-MAD, first guess at the structure, which DFT may not use (12 atoms): 15 s on 4 vCPUs (AMD EPYC).", "r²SCAN single point, 4 runs (12 atoms): from 9 s (75 k-points, spin-polarised) to 10 s (200 k-points) on 4 vCPUs (AMD EPYC), summing to 37 s.", "r²SCAN relaxation (12 atoms, 75 k-points, 5 steps): 10 s on 4 vCPUs (AMD EPYC).", "r²SCAN relaxation (120 atoms, 2×2×2 k-mesh, 4 steps): 78 s on 16 vCPUs (AMD EPYC).", "r²SCAN single point with band energies, 4 runs (12 atoms): from 5 s (10 k-points, bands at 2 k-points) to 10 s (75 k-points, bands at 49 k-points) on 4 vCPUs (AMD EPYC), summing to 26 s.", "r²SCAN single point with band energies (120 atoms, 1 k-point, bands at 5 k-points): 46 s on 16 vCPUs (AMD EPYC).", "The learned potential PET-MAD, relaxations of the shaken end members, with the choice of their supercell (120 atoms): 78 s on 4 vCPUs (AMD EPYC).", "HSE06 single point with band energies, 4 runs (12 atoms, bands at 2 k-points): from 11 s (32 k-points) to 16 s (10 k-points) on 16 vCPUs (AMD EPYC), summing to 53 s.", "icet and the learned potential PET-MAD, search for a special quasirandom structure, and its relaxation to start DFT from (120 atoms): 52 s on 4 vCPUs (AMD EPYC).", "r²SCAN+SOC single point with band energies, 2 runs (12 atoms, 10 k-points, bands at 2 k-points): 11 to 12 s each on 4 vCPUs (AMD EPYC).", "HSE06 single point with unfolded bands (120 atoms, 1 k-point, bands at 2 k-points): 21 min on 16 vCPUs (AMD EPYC).", "Together these used 6.7 vCPU-hours and 3 s of an H100.", "Its runs, timed or not, include those on its pure end members."]}}